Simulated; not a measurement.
{"formula": "Y6Ir2O", "space_group": "P2_1/c", "property": "magnetic moments under pressure", "method": {"name": "r²SCAN, from cells of slightly less and more volume with the shape and atoms relaxed, at 0 K", "program": "dft", "known_error": "In our tests of r²SCAN on three strongly magnetic metals, the net moment's fall with pressure was within 12% of the measured one in two of them, but three times too small in YFe₂, and in 29 crystals whose d ln m/d ln V was 1 or more, another meta-GGA found no magnetic order in half, and typically differed by a factor of two in the rest."}, "notes": ["The values leave out spin–orbit coupling."], "caution": "Some of these results are doubtful; see the notes after them.", "structure": {"cell": {"a": 6.406, "b": 7.088, "c": 11.202, "beta": 123.46}, "sites": [["Y", "4e", 0.1252, 0.0385, 0.2447], ["Y", "4e", 0.2386, 0.6832, 0.0627], ["Y", "4e", 0.372, 0.172, 0.0596], ["Ir", "4e", 0.2936, 0.104, 0.7548], ["O", "2a", 0, 0, 0]], "relaxed_in": "r²SCAN", "starting_structure": "a calculated one from the Alexandria database"}, "values": {"log_moment_slope_with_log_volume": null, "hydrostatic_bulk_modulus_GPa": 75.3}, "ground_state": {"method": "r²SCAN", "program": "dft", "energy_above_hull_meV_per_atom": 28, "magnetic_order": "ferromagnetic", "kind_of_order_is_decided_in_this_method": false}, "notes_on_the_results": {"notes": ["With 2% less and more volume (steps of 0.02 in ln V), and the shape and atoms relaxed, in the same magnetic order, the pressure changes by +1.59 and −1.42 GPa, which is a bulk modulus of 75.3 GPa. Each 1% of volume changes a by 0.25%, b by 0.28% and c by 0.29%, and the angles too.", "The integral of the spin density's size, which is 0.08 μB per atom, changes by −7.85% when squeezed and by +2.99% when stretched. Those make no single slope, as where the spin state changes. The squeezed side alone gives a d ln m/d ln V of 3.92 and the stretched side 1.49, and neither counts as a result.", "The remaining notes are on the crystal's structure and ground state.", "The magnetic order is undecided, since a rougher run with opposed spins, which are slight within the atomic spheres, ended near or below parallel spins and wasn't followed up. DFT often gives a metal weak moments that the real one lacks, so this one's may not be real."]}, "run_times": {"this_property": ["r²SCAN relaxation in a fixed cell, 9 runs (18 atoms, 240 k-points, spin-polarised): from 3.1 min (3 steps) to 6.3 min (5 steps) on 16 vCPUs (AMD EPYC), summing to 40 min."]}}